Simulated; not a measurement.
{"formula": "ErPtSb", "space_group": "F-43m", "property": "large polarons", "method": {"name": "r²SCAN, by Fröhlich's model and Feynman's solution of it, from the band masses, the Born charges and the vibrations at Γ", "program": "our DFT code", "known_error": "In our tests on six simple semiconductors and halides, the electrons' coupling lay within 20% of the value that follows from measurements in five (listed by Devreese, arXiv:cond-mat/0004497) and was half of it in CuCl (whose measured phonon we took from memory), and holes, edges of d or f bands and compounds of Pb, Bi or Po weren't tested; none of those tests used our PAW files with 4f in the core."}, "notes": ["Spin–orbit coupling is left out. Where an edge is made of the levels of Pt or Sb, other than s levels, it can change that carrier's mass severalfold, and the other values change with the mass.", "With 4f held in the core, the band edges are those of the other electrons, and the real crystal may have a 4f level between them.", "Masses are in electron masses, at the polar phonons' energy from each band edge, and α is the Fröhlich coupling. The model leaves out short-range forces, which can trap a carrier whatever its α.", "The remaining notes are on the crystal's structure and ground state.", "Er is calculated as trivalent, with its 4f electrons held in the core, so their moment and levels are left out. Its PAW file is pslibrary's, regenerated with an added f projector that was set by agreement with VASP.", "The ground state's band edges weren't searched for again with spin–orbit coupling, so its gap with that may be too wide. The ground state's two gaps alone don't show whether spin–orbit coupling has inverted the bands.", "With spin–orbit coupling a gap in r²SCAN is usually too narrow, unless the bands are inverted, so it needn't be nearer the real one than the gap without.", "The ground state's values with spin–orbit coupling are our DFT code's without it, plus the changes that VASP finds in r²SCAN, since our DFT code can't add it with our PAW files that hold 4f electrons in the core."], "caution": "Some of these results are doubtful; see the notes after them.", "structure": {"cell": {"a": 6.53}, "sites": [["Er", "4a", 0, 0, 0], ["Pt", "4c", 0.25, 0.25, 0.25], ["Sb", "4b", 0.5, 0.5, 0.5]], "relaxed_in": "r²SCAN", "starting_structure": "a calculated one from the Materials Project"}, "values": {"electron_frohlich_coupling": 0.023, "electron_polaron_binding_meV": 0.41, "electron_polaron_mass_m_e": 0.042, "hole_frohlich_coupling": 0.055, "hole_polaron_binding_meV": 0.95, "hole_polaron_mass_m_e": 0.23, "mean_longitudinal_polar_phonon_meV": 17}, "ground_state": {"method": "r²SCAN", "program": "our DFT code", "energy_above_hull_meV_per_atom": 0, "magnetic_order_without_4f_moments": "none"}, "notes_on_the_results": {"notes": ["ε∞ is 18.35 and ε₀ is 19.8, and 1/ε∞ − 1/ε₀, as a mean over directions, is 0.00409. The longitudinal polar modes that screen most lie at about 18 meV.", "Electrons, at Γ: the conductivity mass is 0.042, and α uses ⟨√m⟩² = 0.042. Summed over the polar modes, α is 0.02, and with a mean phonon of 17 meV the length √(ħ/2mω) is 72.4 Å. The polaron is bound by 0.41 meV, and its mass is 0.042.", "Holes, at Γ: the conductivity mass is 0.23, and α uses ⟨√m⟩² = 0.23, over 3 bands. Summed over the polar modes, α is 0.05, and with a mean phonon of 17 meV the length √(ħ/2mω) is 31.1 Å. The polaron is bound by 0.95 meV, and its mass is 0.23. With the band's anisotropy, the coupling is taken to add to the polaron's mass as α = 0.06 would in a round band. By direction and band, the masses run from about 0.032 to 1.2 or more, so one mass stands for them only roughly.", "With so narrow a calculated gap, ε∞ and a light band's mass can be far off, and the polarons' values with them.", "Spin–orbit coupling more than halves the gap in r²SCAN, so these values, which leave it out, may be far off.", "The remaining notes are on the crystal's structure and ground state.", "Without spin–orbit coupling, a narrow gap in r²SCAN of a compound of Sb, Te, Hg or Tl can be too wide as well as too narrow."]}, "run_times": {"this_property": ["Our DFT code, r²SCAN DFPT Γ-point phonons, permittivity and Born charges with their ground state (3 atoms, 8×8×8 k-mesh, 10×10×10 non-uniform k-mesh for the field's response in a reduced basis): 2.1 min on 4 vCPUs (AMD EPYC).", "Our DFT code, r²SCAN single point with band energies (3 atoms, 7×7×7 k-mesh, bands at 49 k-points): 7 s on 4 vCPUs (AMD EPYC).", "Together these used 8.9 vCPU-minutes."]}}